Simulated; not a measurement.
{"material": "amorphous Hf₄₄Al₂₉Si₁₇Zr₁₀ oxynitride with 19% N", "family": "amorphous high-κ oxides", "design": {"base": "Hf", "second": "Al", "second_percent": 29, "third": "Si", "third_percent": 17, "fourth": "Zr", "fourth_percent": 10, "nitrogen": 19}, "nominal_atomic_percent": {"Al": 10.76, "Hf": 16.33, "N": 11.95, "O": 50.93, "Si": 6.31, "Zr": 3.71}, "method": "One cell of this glass, which learned potentials quenched from the melt and DFT then relaxed. One cell's values scatter about the glass's. Springs kept the hot anions from pairing. So fast a quench leaves more disorder than a real glass has, and the composition may really crystallise or unmix. VASP then calculated the cells in r²SCAN+rVV10 at one k-point, without spin. A cell counts as relaxed if no force is over 0.15 eV/Å. A learned potential proposes how the ions follow a strain or a field, and directions in which it slides are pinned. That can leave one cell's modulus a fifth too high. The moduli are Voigt's averages, an upper bound. Neighbours are counted within 1.32 times the cation's usual distance to its three nearest anions, and their means are over the cations. The mean bond length averages each kind of bond's median. The formation energy is from the elements' crystals and molecules, whose runs had their own cutoff and k-meshes, with no correction. The electrons' responses are plain r²SCAN's. The spectrum is of independent electrons on a finer mesh, with the empty bands raised by HSE06's shift. Tauc's line is fitted where α is 30,000 to 200,000 per cm, and no gap is given where it ends well below the cells' lowest transitions. The index is at 633 nm, from ε∞ in a finite field, with that spectrum's dispersion.", "check_against_measurements": {"summary": "Against measurements on dense films and bulk glasses of oxides and oxynitrides, this method's mean error, and its root-mean-square error in a change, were: density 1% low and 5% (45 cases); Young's modulus 18% low and 21% (29 cases); index 1% high and 3% (34 cases); dielectric constant κ 3% low and 37% (76 cases); Tauc gap 13% low and 23% (31 cases, and 1 with no value). Over amorphous materials of all sorts, they were 1% high and 2% for 50 bond lengths, and 1% high and 13% for 53 coordination numbers. No formation energy or thermal conductivity was compared.", "properties": {"density": {"bar": "met", "least_change_taken_as_resolved": "12%"}, "Young's modulus": {"bar": "missed, with an error in a change of 21% (23% among films), against a bar of 11% and 64% for predicting no change", "least_change_taken_as_resolved": "26%"}, "refractive index": {"bar": "missed, with an error in a change of 4.1% among films, against a bar of 3.5% and 19% for predicting no change", "least_change_taken_as_resolved": "7%"}, "dielectric constant κ": {"bar": "missed, with an error in a change of 37% (45% among films), against a bar of 15% and 90% for predicting no change", "least_change_taken_as_resolved": "57%"}, "Tauc gap": {"bar": "missed, with an error in a change of 23%, against a bar of 9% and 39% for predicting no change", "least_change_taken_as_resolved": "26%"}, "mean bond length": {"bar": "missed, with an error in a change of 2.7% among films, against a bar of 2% and 22% for predicting no change", "least_change_taken_as_resolved": "4%"}, "mean coordination number": {"bar": "missed, with an error in a change of 13% (15% among films), against a bar of 10% and 69% for predicting no change", "least_change_taken_as_resolved": "17%"}}}, "atoms_in_the_cell": {"Al": 11, "Hf": 16, "N": 11, "O": 50, "Si": 6, "Zr": 3}, "density_g_per_cm3": 6.281, "youngs_modulus_gpa": 126.938, "mean_coordination": 5.111, "mean_bond_length_angstrom": 1.98, "formation_energy_ev_per_atom": -3.033, "static_dielectric_constant": 12.783, "refractive_index": 1.987, "tauc_gap_ev": 4.294, "bulk_modulus_gpa": 103.631, "shear_modulus_gpa": 48.979, "electronic_dielectric_constant": 3.819, "hse06_gap_between_levels_at_gamma_ev": 4.324, "failures": [], "structure_from_the_learned_potential": {"cubic_cell_side_angstrom": 10.649, "positions_angstrom": {"Al": [[1.029, 10.016, 7.738], [3.988, 2.766, 4.752], [4.914, 8.141, 3.827], [9.511, 3.454, 5.779], [0.927, 2.039, 3.843], [3.17, 5.586, 3.337], [10.558, 5.548, 4.052], [2.33, 2.692, 10.071], [9.395, 6.661, 6.915], [3.753, 0.487, 1.521], [8.93, 9.606, 7.578]], "Hf": [[6.985, 4.041, 7.935], [10.587, 4.336, 9.135], [1.399, 2.274, 7.111], [2.459, 10.307, 4.57], [4.689, 3.318, 1.273], [7.63, 4.035, 0.496], [6.518, 7.038, 1.008], [4.028, 9.015, 9.604], [6.68, 6.399, 5.84], [0.539, 9.366, 2.259], [1.849, 7.068, 5.6], [0.826, 7.692, 9.307], [9.301, 10.468, 4.525], [5.734, 9.342, 6.323], [9.217, 9.734, 10.484], [6.778, 7.752, 8.722]], "N": [[10.447, 0.273, 1.062], [0.676, 5.695, 0.072], [8.048, 8.008, 7.072], [4.285, 4.067, 3.386], [5.463, 9.715, 8.362], [5.263, 7.423, 7.16], [5.965, 1.973, 7.648], [10.214, 9.187, 8.781], [10.514, 8.155, 0.609], [6.225, 2.527, 0.042], [5.836, 2.574, 4.875]], "O": [[9.993, 10.17, 6.344], [10.476, 6.615, 5.526], [6.61, 5.411, 4.115], [0.527, 2.708, 2.36], [9.459, 4.293, 4.306], [8.593, 5.912, 0.909], [2.834, 6.706, 9.65], [0.64, 1.045, 8.312], [0.179, 2.256, 5.391], [7.734, 8.206, 10.468], [2.629, 10.096, 2.356], [2.884, 6.276, 1.745], [3.5, 2.793, 6.502], [0.511, 2.719, 10.489], [10.471, 3.762, 7.221], [2.658, 1.759, 4.184], [7.124, 0.183, 5.873], [3.113, 1.971, 0.865], [6.411, 8.135, 4.793], [8.054, 2.69, 6.445], [5.087, 1.349, 2.329], [6.768, 3.432, 2.468], [1.538, 8.592, 4.227], [4.352, 9.602, 4.829], [7.451, 0.068, 0.605], [10.277, 6.274, 8.377], [8.035, 10.59, 8.772], [5.559, 8.134, 2.247], [8.261, 1.2, 3.642], [8.582, 3.836, 9.334], [3.757, 6.935, 4.329], [4.805, 3.967, 8.688], [1.673, 5.33, 4.243], [8.858, 2.544, 1.16], [3.425, 1.738, 8.884], [1.444, 8.218, 7.177], [2.143, 9.397, 9.238], [2.093, 0.198, 6.436], [4.643, 10.392, 0.185], [6.797, 5.779, 8.988], [5.638, 4.878, 6.604], [10.473, 6.503, 2.643], [8.235, 5.308, 6.666], [9.441, 9.069, 3.227], [1.809, 3.68, 8.638], [0.516, 0.294, 3.799], [2.765, 5.771, 6.824], [3.12, 4.266, 0.177], [5.87, 5.149, 0.942], [5.22, 7.488, 10.183]], "Si": [[10.162, 6.526, 1.091], [4.379, 2.586, 7.901], [5.998, 3.955, 3.83], [6.732, 1.788, 6.089], [10.433, 1.979, 1.127], [2.39, 5.729, 0.325]], "Zr": [[4.221, 5.839, 8.007], [7.132, 1.38, 2.056], [6.3, 0.664, 9.584]]}}, "structure_relaxed_by_dft": {"cubic_cell_side_angstrom": 10.634, "positions_angstrom": {"Al": [[0.999, 10.014, 7.707], [3.983, 2.759, 4.722], [4.884, 8.15, 3.846], [9.495, 3.463, 5.764], [0.913, 2.028, 3.835], [3.168, 5.579, 3.338], [10.543, 5.542, 4.041], [2.314, 2.677, 10.043], [9.373, 6.669, 6.905], [3.748, 0.476, 1.505], [8.916, 9.62, 7.574]], "Hf": [[6.981, 4.005, 7.928], [10.567, 4.333, 9.103], [1.4, 2.274, 7.093], [2.458, 10.307, 4.569], [4.677, 3.31, 1.251], [7.616, 4.042, 0.48], [6.499, 7.028, 1.041], [4.012, 8.967, 9.571], [6.669, 6.376, 5.828], [0.527, 9.324, 2.294], [1.837, 7.05, 5.598], [0.819, 7.692, 9.297], [9.277, 10.463, 4.557], [5.773, 9.319, 6.335], [9.203, 9.737, 10.48], [6.794, 7.716, 8.741]], "N": [[10.431, 0.274, 1.083], [0.677, 5.703, 0.068], [8.021, 8.026, 7.047], [4.286, 4.064, 3.365], [5.501, 9.663, 8.375], [5.259, 7.397, 7.173], [5.937, 1.925, 7.595], [10.188, 9.177, 8.775], [10.485, 8.16, 0.611], [6.218, 2.539, 0.01], [5.838, 2.556, 4.839]], "O": [[10.029, 10.155, 6.359], [10.452, 6.603, 5.516], [6.605, 5.407, 4.089], [0.518, 2.72, 2.36], [9.432, 4.295, 4.285], [8.587, 5.908, 0.927], [2.842, 6.725, 9.656], [0.624, 1.064, 8.304], [0.153, 2.239, 5.382], [7.727, 8.189, 10.481], [2.63, 10.079, 2.366], [2.875, 6.278, 1.751], [3.495, 2.789, 6.467], [0.504, 2.727, 10.471], [10.476, 3.788, 7.184], [2.648, 1.759, 4.157], [7.183, 0.176, 5.853], [3.105, 1.959, 0.843], [6.389, 8.112, 4.789], [8.041, 2.7, 6.437], [5.086, 1.346, 2.298], [6.76, 3.429, 2.438], [1.538, 8.585, 4.232], [4.353, 9.602, 4.861], [7.427, 0.065, 0.619], [10.259, 6.28, 8.363], [8.04, 10.611, 8.766], [5.52, 8.127, 2.262], [8.286, 1.233, 3.646], [8.581, 3.819, 9.309], [3.749, 6.922, 4.35], [4.804, 3.936, 8.663], [1.667, 5.31, 4.238], [8.84, 2.546, 1.149], [3.4, 1.727, 8.846], [1.436, 8.207, 7.164], [2.135, 9.388, 9.21], [2.095, 0.219, 6.434], [4.614, 10.357, 0.162], [6.798, 5.735, 9.009], [5.64, 4.853, 6.598], [10.49, 6.529, 2.646], [8.223, 5.304, 6.676], [9.405, 9.059, 3.262], [1.809, 3.679, 8.618], [0.509, 0.286, 3.805], [2.748, 5.751, 6.825], [3.106, 4.262, 0.166], [5.854, 5.143, 0.954], [5.228, 7.465, 10.183]], "Si": [[10.152, 6.53, 1.092], [4.37, 2.564, 7.867], [5.996, 3.946, 3.806], [6.736, 1.778, 6.053], [10.415, 1.98, 1.124], [2.385, 5.73, 0.326]], "Zr": [[4.218, 5.809, 7.996], [7.147, 1.389, 2.069], [6.289, 0.648, 9.579]]}}, "run_times": ["melt and quench on the learned potential PET-MAD-S 1.6 (with VASP's single points, to correct its pressure), 6 runs (97 to 102 atoms): 3,400 to 7,755 s each on 4 vCPUs (AMD EPYC, Intel Xeon).", "r²SCAN+rVV10 relaxation in VASP, 6 runs (97 to 102 atoms): 273 to 464 s each on 16 vCPUs (AMD EPYC, Intel Xeon).", "r²SCAN response to a field in VASP, 4 runs (97 to 102 atoms): 967 to 1,720 s each on 16 vCPUs (AMD EPYC, Intel Xeon).", "r²SCAN+rVV10 force constants in VASP, 4 runs (97 to 102 atoms): 440 to 806 s each on 16 vCPUs (AMD EPYC, Intel Xeon).", "r²SCAN+rVV10 elastic constants in VASP, 6 runs (97 to 102 atoms): 675 to 4,859 s each on 16 vCPUs (AMD EPYC, Intel Xeon).", "HSE06 levels in VASP, 4 runs (97 to 102 atoms): 112 to 152 s each on 16 vCPUs (Intel Xeon).", "r²SCAN optical spectrum in VASP, 4 runs (97 to 102 atoms): 450 to 1,408 s each on 16 vCPUs (AMD EPYC, Intel Xeon)."]}